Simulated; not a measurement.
{"formula": "HfTi5Mn4", "space_group": "P4/mmm", "property": "magnetic moments under pressure", "method": {"name": "r²SCAN, from cells of slightly less and more volume with the shape and atoms relaxed, at 0 K", "program": "dft", "known_error": "In our tests of r²SCAN on three strongly magnetic metals, the net moment's fall with pressure was within 12% of the measured one in two of them, but three times too small in YFe₂, and in 29 crystals whose d ln m/d ln V was 1 or more, another meta-GGA found no magnetic order in half, and typically differed by a factor of two in the rest."}, "notes": ["The values leave out spin–orbit coupling.", "The remaining notes are on the crystal's structure and ground state.", "r²SCAN can give a metal moments that are too large, or that the real one lacks, and can choose the wrong order."], "caution": "The crystal's structure or ground state is in some doubt; see the notes after the results.", "values": {"log_moment_slope_with_log_volume": null, "hydrostatic_bulk_modulus_GPa": null}, "structure": {"cell": {"a": 3.041, "c": 16.152}, "sites": [["Hf", "1a", 0, 0, 0], ["Ti", "1d", 0.5, 0.5, 0.5], ["Ti", "2h", 0.5, 0.5, 0.1314], ["Ti", "2h", 0.5, 0.5, 0.3098], ["Mn", "2g", 0, 0, 0.2191], ["Mn", "2g", 0, 0, 0.4069]], "relaxed_in": "r²SCAN", "starting_structure": "a calculated one from the Alexandria database"}, "ground_state": {"method": "r²SCAN", "program": "dft", "energy_above_hull_meV_per_atom": 44, "magnetic_order": "ferrimagnetic", "kind_of_order_is_decided_in_this_method": false}, "notes_on_the_results": {"notes": ["Under pressure the stress doesn't follow the strain smoothly, as happens near a transition, so the numbers that follow may be far off, and don't count as results. With 2% less and more volume (steps of 0.02 in ln V), and the shape and atoms relaxed, in the same magnetic order, the pressure changes by +1.85 and −0.93 GPa, which is a bulk modulus of 69.6 GPa. Each 1% of volume changes a by 0.38% and c by 0.25%. The integral of the spin density's size, which is 1.25 μB per atom, changes by −11.58% when squeezed and by +15.99% when stretched, so d ln m/d ln V is 6.89. The net moment changes by −0.240 and +0.512 μB per formula unit.", "The remaining notes are on the crystal's structure and ground state.", "The magnetic order is undecided, since the lowest states are too close to rank with confidence."]}, "run_times": {"this_property": ["r²SCAN relaxation in a fixed cell, 5 runs (10 atoms, 576 k-points, spin-polarised): from 25 s (2 steps) to 70 s (4 steps) on 16 vCPUs (Intel Xeon), summing to 4.6 min."]}}